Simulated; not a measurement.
{"formula": "ReTeS", "space_group": "F-43m", "property": "spin–orbit splittings at the band edges", "method": {"name": "r²SCAN with spin–orbit coupling", "program": "dft", "known_error": "In our tests on 11 semiconductors with no atom heavier than tellurium, r²SCAN's split-off energies were typically 5% under the measured ones (in Carrier and Wei, arXiv:cond-mat/0403409), while its gaps are usually too narrow, and its spin splittings have had only one test against measurement (Sakano et al., arXiv:1205.3005)."}, "notes": ["The bands, and so the gap, were made self-consistent with spin–orbit coupling, with no atom moved.", "Coordinates of k are in the reciprocal axes of the conventional cell.", "The remaining notes are on the crystal's structure and ground state.", "With spin–orbit coupling a gap in r²SCAN is usually too narrow, so it needn't be nearer the real one than the gap without."], "caution": "Some of these results are doubtful; see the notes after them.", "structure": {"cell": {"a": 10.136}, "sites": [["Re", "16e", 0.0973, 0.0973, 0.0973], ["Te", "16e", 0.3723, 0.3723, 0.3723], ["S", "16e", 0.8716, 0.8716, 0.8716]], "relaxed_in": "r²SCAN", "starting_structure": "a measured one from the Crystallography Open Database"}, "values": {"r²SCAN_gap_without_the_coupling_eV": 0.24, "r²SCAN_gap_with_the_coupling_eV": 0.12, "valence_top_at": "near k = (0.01, 0.01, 0.01)", "conduction_bottom_at": "X", "valence_split_off_energy_eV": 0.46, "valence_spin_splitting_meV": 3, "conduction_spin_splitting_meV": 0, "conduction_spin_splitting_coefficient_α_eV_Å": 0.17}, "ground_state": {"method": "r²SCAN", "program": "dft", "energy_above_hull_meV_per_atom": 0, "magnetic_order": "none"}, "notes_on_the_results": {"notes": ["In so narrow a gap the coupling may have inverted the bands, which this calculation doesn't check.", "r²SCAN's gap with the coupling, 0.12 eV, is well under HSE06's with spin–orbit coupling, 0.43, which can make the spin splittings many times too large.", "Without the coupling, the valence edge at Γ is a threefold level. With it, the edge there is fourfold, counting spins, and a twofold level lies 458 meV lower, which is the split-off energy.", "Without the coupling, the conduction edge isn't a threefold level that lies clear of the other bands, so it gets no split-off energy.", "Spins at the valence edge: the band's two branches lie 2.8 meV apart. The edge lies 0.011 Å⁻¹ from Γ, where time reversal makes them meet, and 1.3 meV higher than the band there. At Γ the level is fourfold, or nearly, so no one linear coefficient describes it. In the directions that were tried, a step of 0.004 Å⁻¹ parts the two levels nearest the gap as an α of up to 0.08 eV Å would, which doesn't count.", "Spins at the conduction edge: the band's two branches lie within 1 meV of each other. Near X they part by 2αk, with a linear coefficient α of 0.17 eV Å across [1 0 0] and next to nothing along it. The spins turn the opposite way to k as k goes round the point, in Dresselhaus's pattern. Their component along any one axis makes up at most 50% of their squared length, with each direction of k weighted by its splitting squared. The points that are equivalent to it, or nearly, have other axes, and over them all the share is 33%. Rashba's pattern makes up 0% of the spins' squared length, with the same weights.", "The remaining notes are on the crystal's structure and ground state.", "In r²SCAN, a gap as narrow as this crystal's is often half the real one, or less."]}, "run_times": {"this_property": ["r²SCAN+SOC single point with band energies (12 atoms, 4×4×4 k-mesh, with a search for the band edges over many further k-points): 37 s on 16 vCPUs (AMD EPYC)."]}}